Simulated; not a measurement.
{"formula": "Na2MgSi5O12", "space_group": "P2/c", "property": "point defect", "of": {"defect": "interstitial H"}, "method": {"name": "HSE06 supercell at one k-point, with the atoms held where r²SCAN left them after a search in PBEsol, and corrected for its size", "program": "VASP 6.6.1, with our DFT code for the band gap and the permittivities, and pydefect 0.10.1 for the correction", "known_error": "Hydrogen's levels were 0.09 eV from measured ones on average in eight semiconductors, though in wide gaps it came out deep where a shallow state is also seen."}, "notes": ["Charges from +1 to −1 were calculated, in a supercell of 120 atoms whose images lie 10.1 Å apart. There, at one mean-value k-point, away from Γ, VASP relaxed eleven defect structures with PBEsol, and then, with r²SCAN, the best at each charge that the defect held. A relaxation stops, often at its first step in the second functional, once it is predicted to gain under 4 meV more in the first or 8 meV in the second, and that gain is counted. One that runs out of steps may have up to 50 meV left. The size correction (after Kumagai and Oba) uses a static permittivity of 6.5 to 7.7 by axis.", "Only its likeliest places were calculated, so a lower one may have been missed. Only the nearest neighbours are listed, so longer bonds may be left out.", "The remaining notes are on the crystal's structure and ground state.", "The gap in r²SCAN is typically 20 to 30% too narrow, by our tests."], "caution": "Some of these results are doubtful; see the notes after them.", "values": {"host_band_gap_eV": 7.0, "stable_charges": [1, -1], "transition_levels": [{"charges": "+1/-1", "above_valence_band_eV": 4.76, "below_conduction_band_eV": 2.24}]}, "structure": {"cell": {"a": 5.272, "b": 8.629, "c": 9.236, "beta": 104.62}, "sites": [["Na", "2e", 0, 0.052, 0.25], ["Na", "2f", 0.5, 0.4571, 0.25], ["Mg", "2e", 0, 0.6553, 0.25], ["Si", "2f", 0.5, 0.8469, 0.25], ["Si", "4g", 0.1989, 0.3351, 0.4628], ["Si", "4g", 0.3182, 0.1515, 0.0448], ["O", "4g", 0.0854, 0.2472, 0.0924], ["O", "4g", 0.1929, 0.4942, 0.9018], ["O", "4g", 0.2606, 0.1558, 0.8621], ["O", "4g", 0.3004, 0.307, 0.6439], ["O", "4g", 0.3168, 0.0151, 0.6243], ["O", "4g", 0.3994, 0.2336, 0.3872]], "relaxed_in": "r²SCAN", "starting_structure": "a measured one from the Crystallography Open Database"}, "ground_state": {"method": "r²SCAN", "program": "our DFT code", "energy_above_hull_meV_per_atom": 13, "magnetic_order": "none"}, "notes_on_the_results": {"notes": ["VASP then ran HSE06 on three of the defect's structures and on the perfect cell, with the atoms held. Those are the states that were stable in r²SCAN or might become so, and the hybrid hasn't tested any other charge. The valence-band top is the perfect cell's highest level, moved by r²SCAN's step from its k-point to the true top, and the gap of 7.0 eV is HSE06's by our DFT code.", "As the Fermi level rises through the gap, the defect's charge goes from +1 to −1. (+1/−1) lies 4.76 eV above the valence-band top and 2.24 eV below the conduction-band bottom. It takes more than one electron at once (negative U), and there the charge 0 lies 1.30 eV higher.", "Counting from the valence-band top, the study from r²SCAN's energies, in the same gap, has (+1/−1) at 4.74 eV.", "At a charge of +1, it has 1 O at 0.99 Å. At a charge of −1, it has 2 Si at 1.57 to 1.69 Å.", "HSE06 often makes so wide a gap too narrow, by a few tenths of an eV or, in the widest, by over 2 eV, so levels may lie further from one edge or both than is given, and one just inside the true gap may be missed."]}, "run_times": {"this_property": ["Our DFT code, r²SCAN single point (40 atoms, 24 k-points): 16 s on 4 vCPUs (AMD EPYC).", "Our DFT code, HSE06 single point with band energies (40 atoms, 16 k-points, bands at 1 k-point): 2.4 min on 16 vCPUs (Intel Xeon).", "Our DFT code, r²SCAN single point with band energies (40 atoms, 54 k-points, bands at 4 k-points): 10 s on 16 vCPUs (Intel Xeon).", "Our DFT code, r²SCAN DFPT Γ-point phonons, permittivity and Born charges with their ground state (40 atoms, 24 k-points, further k-points of its own for the field's response): 1.7 min on 16 vCPUs (AMD EPYC).", "pydefect, finite-size charge corrections, 13 runs: 2 to 4 s each on 4 vCPUs (AMD EPYC), summing to 38 s.", "Its runs, timed or not, include those on the perfect crystal, and the semilocal search for the defect's structures."]}}